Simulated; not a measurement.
{"formula": "Na2GaAs2", "space_group": "C2/m", "property": "relaxed structure and formation energy", "method": {"name": "r²SCAN", "program": "dft", "known_error": "On compounds other than oxides and halides in our tests, it missed measured formation enthalpies by 0.06 eV per atom and volumes by 1.6% on average. Its competing phases and elements may have used any of our builds. Put on one zero, their energies agreed within 0.13 meV per atom in nine of ten, but about one magnetic run in fifty ended in another state."}, "notes": ["A learned potential took the relaxation's first steps, and DFT finished it. No distortion of lower symmetry was looked for, except any that an order of spins or orbitals brings, so the crystal may be unstable against one.", "The hull is built from a list of measured and predicted phases of these elements, in the same method. Most of those were relaxed by a learned potential and then loosely by DFT, which in a few left the potential's cell as it was.", "A label such as Na1 counts that element's sites, in the structure's order.", "Our list of phases has no other structure of this formula, so none was compared."], "caution": "Some of these results are doubtful; see the notes after them.", "values": {"formation_energy_eV_per_atom": -0.471, "energy_above_hull_meV_per_atom": 77, "cohesive_energy_eV_per_atom": 2.62, "band_gap_eV": 0.0, "states_at_fermi_level_per_eV_per_atom": 0.16, "unenhanced_sommerfeld_coefficient_mJ_per_K2_per_mol_of_atoms": 0.38, "density_g_per_cm3": 3.79, "volume_Å3_per_atom": 23.25, "magnetic_order": "none", "dimensions_of_bonding": 3, "is_polar": false, "nearest_neighbours_Å": {"Ga–As": 2.52, "Na–As": 2.84}, "neighbours": {"Na1": "6 As (2 at 3.00, 2 at 3.21 and 2 at 3.34 Å) and 1 Na at 3.25 Å [NaAs₆ trigonal prism]", "Na2": "5 As (1 at 2.84, 2 at 2.85 and 2 at 3.11 Å) and 2 Ga at 3.24 Å", "Ga": "4 As (2 at 2.52 and 2 at 2.59 Å) and 2 Na at 3.24 Å [GaAs₄ tetrahedron, angles 101 to 118°]", "As1": "3 Ga (1 at 2.52 and 2 at 2.59 Å) and 5 Na (1 at 2.84, 2 at 3.21 and 2 at 3.34 Å)", "As2": "1 Ga at 2.52 Å, 1 As at 2.52 Å (Ga–As–As 108°) and 6 Na (2 at 2.85, 2 at 3.00 and 2 at 3.11 Å)"}, "shortest_distances_of_other_pairs_Å": {"Ga–Ga": 3.26}, "lowest_mixture_of_other_formulas": [{"formula": "Na7Ga2As5", "space_group": "P2_1/m", "share_of_atoms": 0.467, "formation_energy_eV_per_atom": -0.573, "structure_is_by_analogy": true}, {"formula": "Na2Ga2As3", "space_group": "P2_1/c", "share_of_atoms": 0.467, "formation_energy_eV_per_atom": -0.529, "structure_is_from": "the Materials Project"}, {"formula": "NaAs", "space_group": "P2_1/c", "share_of_atoms": 0.067, "formation_energy_eV_per_atom": -0.516, "structure_is_from": "the Materials Project"}], "energy_above_that_mixture_meV_per_atom": 77}, "structure": {"cell": {"a": 12.787, "b": 4.22, "c": 9.972, "beta": 120.21}, "sites": [["Na", "4i", 0.0248, 0, 0.1768], ["Na", "4i", 0.1527, 0, 0.586], ["Ga", "4i", 0.304, 0, 0.1442], ["As", "4i", 0.3279, 0, 0.9079], ["As", "4i", 0.488, 0, 0.6181]], "relaxed_in": "r²SCAN", "before_relaxation": {"source": "a calculated one from the Alexandria database", "space_group": "C2/m", "cell": {"a": 12.898, "b": 4.275, "c": 10.067, "beta": 120.28}, "sites": [["Na", "4i", 0.0219, 0, 0.1758], ["Na", "4i", 0.1555, 0, 0.586], ["Ga", "4i", 0.3003, 0, 0.1418], ["As", "4i", 0.3308, 0, 0.9085], ["As", "4i", 0.4881, 0, 0.6177]]}}, "notes_on_the_results": {"notes": ["The states at the Fermi level are averaged over about 0.1 eV. Its bands overlap so little that this average may be what gives it most of them, so they and the Sommerfeld coefficient are only rough.", "Through its 6 As, Na1 shares faces with 3 Na, edges with 4 Na and 4 Ga, and corners with 8 Na (Na–As–Na 86 to 145°) and 6 Ga. Through its 5 As, Na2 shares a face with 1 Na, edges with 6 Na and 2 Ga, and corners with 8 Na (Na–As–Na 86 to 145°) and 3 Ga. Through its 4 As, Ga shares edges with 6 Na and 2 Ga, and corners with 9 Na and 2 Ga (Ga–As–Ga 109°).", "The formation energy is relative to bcc Na, α-Ga and black As (not its usual form).", "No moments survive from a start with parallel spins.", "It has no gap, as the valence and conduction bands overlap, by at least 0.07 eV.", "Its bands, in r²SCAN, touch or overlap only slightly, and that functional can close a real gap."]}, "run_times": {"relaxation_and_ground_state": ["The learned potential PET-MAD, first guess at the structure, which DFT may not use (10 atoms): 11 s on 4 vCPUs (AMD EPYC).", "r²SCAN single point, 2 runs (10 atoms): 16 s (144 k-points, light settings) and 22 s (48 k-points, spin-polarised) on 4 vCPUs (Intel Xeon).", "r²SCAN single point, 2 runs (10 atoms): 12 s (144 k-points, spin-polarised, light settings) and 17 s (400 k-points) on 16 vCPUs (Intel Xeon).", "r²SCAN relaxation (10 atoms, 180 k-points, 6 steps): 15 s on 16 vCPUs (Intel Xeon).", "r²SCAN single point with band energies, 3 runs (10 atoms, 200 k-points): from 13 s (bands at 97 k-points) to 15 s (bands at 86 k-points) on 16 vCPUs (Intel Xeon), summing to 43 s.", "Together these used 26 vCPU-minutes."]}}